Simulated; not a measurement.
{"formula": "BaRhAsF", "space_group": "P4/nmm", "property": "optical response and colour of a metal", "method": {"name": "r²SCAN", "program": "dft", "known_error": "In our tests on 21 metals, its reflectance near 633 nm missed the measured one by 4 percentage points in the median, but by 19 to 28 in copper, TiN and AuAl₂, and in an earlier test by 38 in VN."}, "notes": ["The spectrum is that of independent particles, without local fields or spin–orbit coupling. The free electrons' damping isn't calculated, but taken as 0.1 eV. The transitions between bands are smeared by 0.1 eV, and their lifetimes, which would smooth peaks and dips, are left out.", "A reflectance is a flat surface's at normal incidence, and the colour is that of its mirror reflection in daylight. They and ε are means over polarisations. The film is free-standing and has that mean ε, and the sunlight is AM1.5G. The sphere is far smaller than the wavelength, and a value for a range is a mean over photon energy. The dip is the lowest clear local minimum from 390 to 750 nm, and its place is only rough.", "These are the figures of the magnetic order that is given, and can change much with that order. The plasma energy and colour can be far off if the moments are false.", "The lowest plasmon is taken as the first energy at which ε₁ rises through zero with an ε₂ under 2, or under 5 if that zero is sharp. The strongest peak of energy loss can lie far higher. Over 8 eV ε₁ often grazes zero, so the plasmon can be many eV wide, and another zero could have counted. Its energy hasn't been tested against measurement."], "caution": "The crystal's structure or ground state is in some doubt; see the notes after the results.", "values": {"unscreened_plasma_energy_of_free_electrons_eV": 3.16, "least_unscreened_plasma_energy_over_polarisations_eV": 0.12, "polarisation_of_plasmon_and_onset": "across c", "lowest_plasmon_eV": 21.84, "interband_onset_eV": null, "reflectance_percent": {"450 nm": 30, "550 nm": 38, "633 nm": 32, "650 nm": 30}, "permittivity_at_633_nm": {"ε1": 11, "ε2": 5.6}, "dip_in_reflectance": {"wavelength_nm": 480, "reflectance_percent": 27}, "interband_ε2": {"0.5 eV": 6.2, "0.75 eV": 8.9, "1 eV": 4.9, "1.25 eV": 2.3, "1.5 eV": 1.9, "2 eV": 7.1, "3 eV": 7.4, "5 eV": 4.1}, "colour_CIELAB": {"L*": 66, "a*": -2, "b*": 8, "C*": 9}, "sunlight_absorbed_by_an_opaque_piece_percent": 64, "daylight_through_a_10_nm_film_percent": 43, "width_of_hyperbolic_range_eV": 0.4, "absorption_of_a_small_sphere_in_water_um2_per_um3": {"400 to 700 nm": 14, "700 to 1350 nm": 11}, "mean_interband_ε2_from_800_to_2500_nm": 4.8}, "structure": {"origin_choice": 2, "cell": {"a": 4.215, "c": 9.304}, "sites": [["Ba", "2c", 0.25, 0.25, 0.3313], ["Rh", "2a", 0.75, 0.25, 0], ["As", "2c", 0.25, 0.25, 0.8644], ["F", "2b", 0.75, 0.25, 0.5]], "relaxed_in": "r²SCAN", "starting_structure": "a calculated one from the Alexandria database"}, "ground_state": {"method": "r²SCAN", "program": "dft", "energy_above_hull_meV_per_atom": 0, "magnetic_order": "ferromagnetic", "kind_of_order_is_decided_in_this_method": false}, "notes_on_the_results": {"notes": ["The DFT code found the electrons' ground state again for the spectrum, with its own PAW datasets, at the structure that an earlier build had relaxed. Its warning of lost_moment is only that some moments ended smaller than they began. We checked that they keep the ground state's order, and roughly its sizes. The spectrum's ε₁ includes, at each photon energy, the part from the empty bands above those that are summed, and from the atoms' cores where their datasets allow that.", "The free electrons' plasma energy is 3.16 eV (3.9 across c and 0.1 along c). The plasmon is given for light polarised across c, where the crystal conducts best. That polarisation's ε₁ first rises through zero at 1.39 eV, but with an ε₂ of 3.5 that is too damped to count as a plasmon. With such a loss a zero counts only if its width is under a fifth of its energy, and this one's width is 0.43 eV. The lowest zero that is sharp, or has little loss, is the plasmon at 21.84 eV. By axis, the lowest plasmons are: none under 8 eV (a zero at 1.39 eV is too damped) across c and 6.81 eV (a zero at 6.29 eV is too damped) along c.", "Up to 8 eV, the mean ε₂ of the transitions between bands has local peaks of 9.1 at 0.8 eV, 11 at 2.2 eV, 7.9 at 3.1 eV and 5.7 at 5.2 eV. For light polarised across c, the ε₂ of the transitions between bands is already over 1 at 0.3 eV, the lowest energy that is looked at, so no onset is given. A clear window, in which it stays under 1 just above the plasmon, is looked for only where the plasmon lies under 5 eV.", "At 633 nm, depending on the polarisation, it reflects 33% across c and 29% along c, a contrast of 4 points.", "Between 0.5 and 5 eV, a small sphere of it in water absorbs with its most prominent peak at 1.24 eV, where its cross-section for each volume is 22 μm² per μm³ and ε is −3.0 + 4.0i for the polarisation that absorbs most. By 5 eV that cross-section has risen further, to 40. The sphere's plasmon needs ε₁ near −3.5 and a small ε₂.", "From 0.3 eV, the lowest energy that is looked at, to 0.70 eV the crystal is hyperbolic: ε₁ is negative for one polarisation and positive for another, and in both larger in size than ε₂. The loss matters least at 0.33 eV, where ε is −106 + 43i across c and 7.8 + 0.38i along c. Its upper end is set by the negative ε₁, and just beyond it ε is −16 + 16i across c. The next widest such range is from 0.87 to 1.19 eV.", "The remaining notes are on the crystal's structure and ground state.", "The magnetic order is undecided, since the lowest states are too close to rank with confidence. DFT often gives a metal weak moments that the real one lacks, so this one's may not be real.", "The ground state leaves out spin–orbit coupling, which is strong on Rh, and can change or remove the moments, and with them the order and any gap."]}, "run_times": {"this_property": ["r²SCAN single point with independent-particle optics (8 atoms, 576 k-points, 71 empty bands, k·p interpolation between the k-points, spin-polarised): 47 s on 16 vCPUs (Intel Xeon)."]}}